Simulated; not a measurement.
{"film": "amorphous HfO₂", "guest": "Pt", "method": "Plane-wave PAW DFT in our DFT code, at Γ, in fixed periodic cells with one added atom of the guest. Many starts were proposed by a learned potential, and r²SCAN found every structure here, with a cutoff of 330 eV, coarse grids and a held total spin. Energies are single points at those structures, with a free spin and the program's search for lower electronic states, in r²SCAN, r²SCAN+rVV10 and PBEsol at 570 eV, and in HSE06 and DD-PBE0 at 510 eV. (The cutoffs are smooth, and the program's warnings quote their upper ends, 10% higher.) Another method may prefer another site, spin or path than r²SCAN's. DD-PBE0 is PBE0 with 1/ε∞ of exact exchange, here 0.23. A full shell with a wide gap was tested for a magnetic state only in r²SCAN. There is no spin–orbit coupling, and no thermal or zero-point term. A cell's highest filled and lowest empty Kohn–Sham levels are given where they lie at the guest, shifted for its images, which can put them outside the gap.", "cells": "The film is modelled by 6 periodic cells, with no surface, which were chosen from 12 for a low energy and a wide gap. First the learned potential PET-MAD-S 1.6 quenched them from the melt at a median rate of about 70 K/ps, with springs to keep hot anions from pairing. r²SCAN, in an earlier build of our DFT code, then aged each by keeping whichever of over 100 local disturbances lowered it, and r²SCAN+rVV10 relaxed it to zero stress. This record uses 4 of them.", "check_against_measurements": "We found no measured energy of solution or charge level to check these against. Ten ions' bonds in silica, two silicate glasses and As₂Se₃ were a mean of 3.7% from those in X-ray absorption, and mostly too long, which missed our mark of 3%. The measured ions have compensating charges nearby, which these lack, and six are in a glass of another composition.", "known_errors": "Cells scatter by a median 0.14 eV, and in 10 trials another seed's first search moved the stablest energy by a mean of 0.15 eV (each about 6% of a typical one), and at worst by 0.65 eV. In cells four times as large, 9 energies at charge +1 moved by a mean of 0.02 eV (about 1%), 16 at +2 by 0.10 eV (2%), and 10 at higher charges by 0.25 eV (5%), and at worst by 0.53 eV. About a tenth of charged sites have a potential that is centred away from the guest, and can be further off. VASP's r²SCAN, at the same structures, differed from 21 energies of solution by a mean of 0.04 eV (1.5%). A search twice as hard found a site over 0.1 eV lower for 16 of 81 charges, and ended that much higher for 3. Real films have rarer and deeper sites, and other defects, than a few small cells do, and their density may differ.", "film_alone": {"atoms_in_a_cell": {"Hf": 36, "O": 72}, "density_g_per_cm3": 9.71, "r²SCAN_permittivity_at_Γ_as_a_median_of_three_cells": {"static": 19.0, "optical": 4.43}, "gap_at_Γ_eV": {"r²SCAN": 4.46, "r²SCAN+rVV10": 4.43, "PBEsol": 3.91, "HSE06": 5.57, "DD-PBE0": 6.14}}, "definitions": "An energy of solution is that of moving one atom from its own crystal (fcc Pt, relaxed in each semilocal method on a dense mesh), or from the vacuum, to the lowest site found in a cell. Any electrons go to or from the middle of that method's gap. A real contact sets another Fermi level, and each eV higher adds the charge × 1 eV, so a negative energy needn't mean that the metal dissolves. A charge is the whole cell's, and needn't be the guest's oxidation state. Its images are corrected by Kumagai and Oba's scheme. Charges from −1 to +4 were tried. A learned potential relaxed over 100 starts in a cell, in its voids and its bonds, and at each charge r²SCAN relaxed the lowest few and some others. In cell 1 r²SCAN also started from low sites found there for Ru, V and Rh. In cell 3 r²SCAN also started from low sites found there for Au, Zr and Zn. In cell 4 r²SCAN also started from low sites found there for Nb, In and Ti. The guest replaces no atom, so a slow reaction with the film could end lower. A charge has values only if r²SCAN leaves no loose electron, hole or spin in the film in at least half of the cells, though the film's own bonds may take up or give a pair of electrons. A level under 0 or over the gap lies in a band. Two of the film's atoms count as bonded up to 0.33 Å over their covalent radii's sum, unless both are Si, Ge, B or P and they share two or more N, O or C neighbours. A bond is listed as broken or made only if their distance also changes by over 0.5 Å, and a metal's contacts with metals, Si or Ge aren't listed.", "stablest_charge_at_mid-gap": {"r²SCAN": "0", "r²SCAN+rVV10": "0", "PBEsol": "0", "HSE06": "0", "DD-PBE0": "0"}, "its_mean_energy_of_solution_eV": {"from_its_crystal": {"r²SCAN": 2.09, "r²SCAN+rVV10": 1.93, "PBEsol": 2.09}, "from_the_free_atom": {"r²SCAN": -3.58, "r²SCAN+rVV10": -4.18, "PBEsol": -4.32, "HSE06": -2.75, "DD-PBE0": -2.78}}, "references'_moments_μB": {"the_free_atom": 2.0}, "mean_charge_levels_over_the_valence_edge_eV": {"r²SCAN": {"+4/+2": 0.94, "+2/0": 1.88, "0/−1": 3.71}, "r²SCAN+rVV10": {"+4/+2": 0.95, "+2/0": 1.87, "0/−1": 3.69}, "PBEsol": {"+4/+2": 0.79, "+2/0": 1.69, "0/−1": 3.35}, "HSE06": {"+4/+2": 1.6, "+2/0": 2.72, "0/−1": 4.57}, "DD-PBE0": {"+4/+2": 1.89, "+2/0": 2.98, "0/−1": 4.84}}, "methods_agree_on": {"the_stablest_charge": true, "the_sign_from_its_crystal": true, "the_sign_from_the_free_atom": true}, "by_charge": {"−1": {"mean_from_its_crystal_eV": {"r²SCAN": 3.58, "r²SCAN+rVV10": 3.4, "PBEsol": 3.49}, "mean_from_the_free_atom_eV": {"r²SCAN+rVV10": -2.71, "PBEsol": -2.92, "HSE06": -0.97, "DD-PBE0": -1.01}, "r²SCAN_lowest_sites": {"cell 1": {"from_its_crystal_eV": 3.99, "the_same_in_VASP_6.6.1_eV": 3.93, "charge_correction_in_that_eV": 0.1, "film's_bonds_changed": {"broken": {"Hf–O": 6}, "made": {"Hf–O": 6}}, "neighbours_Å": "O 2.28, O 2.41, Hf 2.62, Hf 3.29", "guest's_Bader_charge_e": -0.53, "cell's_moment_μB": 1.0, "guest's_Hirshfeld_moment_μB": 0.49, "highest_filled_level": {"over_the_film's_valence_edge_eV": 2.56, "share_on_the_guest": 0.41}, "lowest_empty_level": {"over_the_film's_valence_edge_eV": 3.57, "share_on_the_guest": 0.46}, "atoms_within_3.6_Å_of_the_guest_xyz": "O -1.49 -1.25 1.19; O 0.92 -0.20 -2.22; Hf 0.33 -1.00 2.40; O 2.15 -0.24 1.76; Hf -0.93 -2.69 -0.17; Hf 2.54 -0.96 -1.11; O -1.62 -1.67 -1.82; O 0.26 2.68 -1.62; O -2.83 1.39 0.01; O 3.05 0.88 -0.29; O 1.14 2.52 1.70; O 0.92 -2.88 -1.21; O -2.05 0.69 -2.46; Hf -1.74 2.56 -1.11; O 0.67 -2.89 1.48; Hf -3.29 -0.55 -1.03"}, "cell 2": {"charge_correction_in_that_eV": 0.07, "film's_bonds_changed": {"broken": {"Hf–O": 8}, "made": {"Hf–O": 14}}, "neighbours_Å": "O 2.11, O 2.28, O 2.50, Hf 2.69, Hf 2.70, Hf 2.79, Hf 2.88", "guest's_Bader_charge_e": -0.47, "cell's_moment_μB": 1.0, "guest's_Hirshfeld_moment_μB": 0.36, "highest_filled_level": {"over_the_film's_valence_edge_eV": 2.77, "share_on_the_guest": 0.34}, "lowest_empty_level": {"over_the_film's_valence_edge_eV": 3.6, "share_on_the_guest": 0.33}}, "cell 3": {"from_its_crystal_eV": 3.2, "charge_correction_in_that_eV": 0.13, "film's_bonds_changed": {"broken": {"Hf–O": 1}, "made": {"Hf–O": 1}}, "neighbours_Å": "O 2.17, O 2.59, Hf 2.61, Hf 2.79", "guest's_Bader_charge_e": -0.61, "cell's_moment_μB": 1.0, "guest's_Hirshfeld_moment_μB": 0.46, "highest_filled_level": {"over_the_film's_valence_edge_eV": 1.82, "share_on_the_guest": 0.38}, "lowest_empty_level": {"over_the_film's_valence_edge_eV": 2.95, "share_on_the_guest": 0.46}, "atoms_within_3.6_Å_of_the_guest_xyz": "O -1.47 -0.08 1.59; O -0.25 -2.58 0.10; Hf 0.54 2.53 0.30; O -2.54 0.71 -0.85; Hf 2.75 0.07 -0.46; O -0.37 -1.33 -2.45; O 1.60 1.52 -1.77; Hf -2.03 -2.08 1.11; O 2.44 1.86 0.70; Hf 0.90 -2.68 -1.53; Hf 0.58 0.44 -3.13; O 0.35 2.02 2.48; O 2.14 -0.96 -2.25; O 2.39 -2.46 -0.03; Hf -2.36 -0.83 -2.40; Hf -0.69 0.45 3.37; O -1.39 0.85 -3.15; O -0.28 -2.46 2.54"}, "cell 4": {"charge_correction_in_that_eV": 0.11, "film's_bonds_changed": {"broken": {"Hf–O": 1}, "made": {"Hf–O": 1}}, "neighbours_Å": "O 2.12, O 2.30, Hf 2.77, Hf 2.83, Hf 2.92", "guest's_Bader_charge_e": -0.55, "cell's_moment_μB": 1.0, "guest's_Hirshfeld_moment_μB": 0.29, "highest_filled_level": {"over_the_film's_valence_edge_eV": 2.03, "share_on_the_guest": 0.3}, "lowest_empty_level": {"over_the_film's_valence_edge_eV": 2.88, "share_on_the_guest": 0.32}, "atoms_within_3.6_Å_of_the_guest_xyz": "O 2.11 0.15 0.11; O -1.45 -0.92 1.54; Hf -2.68 -0.66 -0.27; Hf -0.71 -0.04 -2.73; O 1.18 -2.53 0.46; O 0.77 2.75 0.31; Hf 2.11 0.99 -1.73; Hf -1.17 2.62 -0.54; O -2.26 1.06 -1.53; O 0.82 -1.73 -2.27; O 0.17 1.97 -2.30; O -1.81 -1.73 -1.82; O -1.32 2.27 1.63; Hf -0.08 -2.39 2.08; Hf 0.04 -3.12 -1.11; O 0.30 1.06 3.20; Hf 2.89 -1.52 0.93; O 1.73 -1.32 2.65; Hf -1.77 0.65 2.87"}}}, "0": {"mean_from_its_crystal_eV": {"r²SCAN": 2.09, "r²SCAN+rVV10": 1.93, "PBEsol": 2.09}, "mean_from_the_free_atom_eV": {"r²SCAN": -3.58, "r²SCAN+rVV10": -4.18, "PBEsol": -4.32, "HSE06": -2.75, "DD-PBE0": -2.78}, "r²SCAN_lowest_sites": {"cell 1": {"from_its_crystal_eV": 2.7, "the_same_in_VASP_6.6.1_eV": 2.66, "film's_bonds_changed": {"broken": {"Hf–O": 6}, "made": {"Hf–O": 6}}, "neighbours_Å": "O 2.04, O 2.05, Hf 2.66, Hf 3.34", "guest's_Bader_charge_e": -0.09, "cell's_moment_μB": 0, "highest_filled_level": {"over_the_film's_valence_edge_eV": 0.89, "share_on_the_guest": 0.58}}, "cell 2": {"film's_bonds_changed": {"broken": {"Hf–O": 8}, "made": {"Hf–O": 13}}, "neighbours_Å": "O 1.98, O 2.04, Hf 2.75, Hf 2.85", "guest's_Bader_charge_e": -0.09, "cell's_moment_μB": 0, "highest_filled_level": {"over_the_film's_valence_edge_eV": 0.6, "share_on_the_guest": 0.47}, "atoms_within_3.6_Å_of_the_guest_xyz": "O -1.75 -0.86 0.34; O 1.77 1.00 -0.19; O -0.15 1.65 -2.03; Hf -0.30 -1.06 2.52; O 0.03 0.91 2.66; Hf 1.88 -2.14 0.12; O 1.80 -1.12 1.92; O 0.08 -0.90 -2.81; Hf -1.32 -2.19 -1.55; Hf 1.71 0.49 -2.46; O -0.82 3.05 0.16; Hf -3.12 0.53 -0.39; O 0.27 -3.13 -0.65; O 2.61 -1.17 -1.59; O -2.36 -0.65 -2.22; Hf 1.25 3.03 -0.48; Hf 2.39 1.11 2.07"}, "cell 3": {"from_its_crystal_eV": 1.68, "film's_bonds_changed": "none", "neighbours_Å": "O 2.05, O 2.12, Hf 2.69, Hf 3.17", "guest's_Bader_charge_e": -0.05, "cell's_moment_μB": 0, "highest_filled_level": {"over_the_film's_valence_edge_eV": 1.07, "share_on_the_guest": 0.61}}, "cell 4": {"from_its_crystal_eV": 2.06, "film's_bonds_changed": {"broken": {"Hf–O": 5}, "made": {"Hf–O": 4}}, "neighbours_Å": "O 2.02, O 2.04, Hf 2.71", "guest's_Bader_charge_e": -0.06, "cell's_moment_μB": 0, "highest_filled_level": {"over_the_film's_valence_edge_eV": 0.89, "share_on_the_guest": 0.72}, "atoms_within_3.6_Å_of_the_guest_xyz": "O -1.21 -1.30 -0.96; O 1.20 1.42 0.83; Hf 1.52 0.64 -2.15; Hf -0.22 2.75 0.14; O 0.47 2.33 -1.74; O -1.53 -0.85 2.49; O -0.53 -2.83 1.10; O 1.81 -1.59 -1.99; O -0.15 -0.17 -3.15; O -1.91 2.30 1.12; Hf -2.39 -1.92 0.89; O -3.23 -0.17 0.05; O 1.72 -0.53 2.75; Hf -0.02 -2.25 -2.40; Hf 0.21 -1.97 2.79; Hf 2.16 1.37 2.53"}}}, "+1": {"mean_from_its_crystal_eV": {"r²SCAN": 2.77, "r²SCAN+rVV10": 2.59, "PBEsol": 2.83}, "mean_from_the_free_atom_eV": {"r²SCAN": -2.89, "r²SCAN+rVV10": -3.51, "PBEsol": -3.58, "HSE06": -2.28, "DD-PBE0": -2.3}, "r²SCAN_lowest_sites": {"cell 1": {"from_its_crystal_eV": 3.23, "the_same_in_VASP_6.6.1_eV": 3.19, "charge_correction_in_that_eV": 0.05, "film's_bonds_changed": {"broken": {"Hf–O": 1}}, "neighbours_Å": "O 2.12, O 2.16, O 2.26, O 2.43, Hf 2.56, O 2.61", "guest's_Bader_charge_e": 0.44, "cell's_moment_μB": 1.0, "guest's_Hirshfeld_moment_μB": 0.66, "highest_filled_level": {"over_the_film's_valence_edge_eV": 1.49, "share_on_the_guest": 0.51}, "lowest_empty_level": {"over_the_film's_valence_edge_eV": 2.96, "share_on_the_guest": 0.59}, "atoms_within_3.6_Å_of_the_guest_xyz": "O 1.07 -1.58 -0.91; O -1.23 1.05 1.43; O -1.15 -1.92 -0.30; O 1.76 1.61 0.46; Hf 1.19 -1.86 1.29; O -2.25 0.66 -1.16; O -0.29 2.78 -0.58; O 0.56 -0.36 2.78; Hf 0.30 2.43 1.66; Hf -1.06 1.81 -2.27; O 3.03 -1.08 0.44; O -2.40 -1.30 1.94; Hf -3.31 0.28 0.63; O 0.94 1.83 -2.76; Hf -2.51 -1.35 -2.12; Hf -1.45 -0.14 3.26"}, "cell 2": {"from_its_crystal_eV": 2.98, "charge_correction_in_that_eV": 0.1, "film's_bonds_changed": {"broken": {"Hf–O": 8}, "made": {"Hf–O": 13}}, "neighbours_Å": "O 1.99, O 2.02, O 2.22, Hf 3.01, Hf 3.04", "guest's_Bader_charge_e": 0.3, "cell's_moment_μB": 1.0, "guest's_Hirshfeld_moment_μB": 0.52, "highest_filled_level": {"over_the_film's_valence_edge_eV": 0.62, "share_on_the_guest": 0.42}, "lowest_empty_level": {"over_the_film's_valence_edge_eV": 1.84, "share_on_the_guest": 0.47}, "atoms_within_3.6_Å_of_the_guest_xyz": "O -1.67 -1.02 0.36; O 1.83 0.85 -0.13; O -0.19 1.27 -1.81; O -0.04 0.67 2.69; O 1.62 -1.32 1.91; O 0.04 -1.14 -2.74; Hf 1.70 0.29 -2.45; Hf 1.86 -2.36 0.15; O -0.86 2.89 0.23; Hf -0.37 -1.31 2.72; Hf 1.22 2.84 -0.41; Hf -3.14 0.31 -0.31; Hf -1.38 -2.43 -1.50; O 2.57 -1.37 -1.54; Hf 2.36 0.90 2.14; O -2.40 -0.88 -2.14; O 0.22 -3.30 -0.58; O -3.01 1.25 1.50"}, "cell 3": {"from_its_crystal_eV": 2.29, "charge_correction_in_that_eV": 0.05, "film's_bonds_changed": "none", "neighbours_Å": "O 2.07, O 2.12, O 2.25, Hf 2.81", "guest's_Bader_charge_e": 0.4, "cell's_moment_μB": 1.0, "guest's_Hirshfeld_moment_μB": 0.67, "highest_filled_level": {"over_the_film's_valence_edge_eV": 0.84, "share_on_the_guest": 0.52}, "lowest_empty_level": {"over_the_film's_valence_edge_eV": 2.45, "share_on_the_guest": 0.62}, "atoms_within_3.6_Å_of_the_guest_xyz": "O 1.05 0.74 -1.61; O -1.08 -0.81 1.64; O -1.69 -0.60 -1.36; O 1.36 -2.06 1.14; Hf -2.14 1.46 -1.09; Hf -2.58 -1.58 0.44; Hf 1.42 2.60 -0.98; Hf -0.66 -2.07 -2.36; O -1.29 -2.92 -0.46; O -0.62 2.86 -1.45; O -3.25 0.41 0.26; O -0.82 1.53 2.83; O 1.04 3.07 1.03; O 3.04 1.81 0.11"}, "cell 4": {"from_its_crystal_eV": 2.58, "charge_correction_in_that_eV": -0.04, "film's_bonds_changed": {"broken": {"Hf–O": 16}, "made": {"Hf–O": 19}}, "neighbours_Å": "O 2.05, O 2.08, O 2.21", "guest's_Bader_charge_e": 0.47, "cell's_moment_μB": 1.0, "guest's_Hirshfeld_moment_μB": 0.68, "highest_filled_level": {"over_the_film's_valence_edge_eV": 1.39, "share_on_the_guest": 0.59}, "lowest_empty_level": {"over_the_film's_valence_edge_eV": 2.96, "share_on_the_guest": 0.61}}}}, "+2": {"mean_from_its_crystal_eV": {"r²SCAN": 2.79, "r²SCAN+rVV10": 2.62, "PBEsol": 2.63}, "mean_from_the_free_atom_eV": {"r²SCAN": -2.88, "r²SCAN+rVV10": -3.49, "PBEsol": -3.79, "HSE06": -2.63, "DD-PBE0": -2.6}, "r²SCAN_lowest_sites": {"cell 1": {"from_its_crystal_eV": 3.32, "the_same_in_VASP_6.6.1_eV": 3.33, "charge_correction_in_that_eV": 0.28, "film's_bonds_changed": {"broken": {"Hf–O": 1}}, "neighbours_Å": "O 2.01, O 2.04, O 2.10, O 2.12, Hf 2.56", "guest's_Bader_charge_e": 0.8, "cell's_moment_μB": 0, "highest_filled_level": {"over_the_film's_valence_edge_eV": -0.2, "share_on_the_guest": 0.4}, "lowest_empty_level": {"over_the_film's_valence_edge_eV": 2.8, "share_on_the_guest": 0.49}}, "cell 2": {"from_its_crystal_eV": 2.42, "charge_correction_in_that_eV": 0.28, "film's_bonds_changed": {"broken": {"Hf–O": 11}, "made": {"Hf–O": 16}}, "neighbours_Å": "O 1.95, O 1.99, O 2.01, O 2.02", "guest's_Bader_charge_e": 0.84, "cell's_moment_μB": 0, "highest_filled_level": {"over_the_film's_valence_edge_eV": 0.34, "share_on_the_guest": 0.48}, "lowest_empty_level": {"over_the_film's_valence_edge_eV": 3.63, "share_on_the_guest": 0.36}, "atoms_within_3.6_Å_of_the_guest_xyz": "O -1.90 0.39 0.23; O 0.23 -0.68 1.86; O 1.91 -0.44 -0.45; O 0.00 0.85 -1.83; Hf 1.98 1.68 -0.91; O 2.27 1.38 1.38; Hf 2.38 -0.61 1.71; O -1.59 -2.57 0.18; O -0.36 -2.18 -2.30; Hf -1.87 1.68 -1.98; Hf 1.56 -1.24 -2.57; Hf -3.08 -1.26 -0.33; O 1.63 -2.73 1.32; Hf -0.44 -2.91 1.88; O -2.75 -0.24 -2.18; O 1.15 3.40 0.04"}, "cell 3": {"from_its_crystal_eV": 2.74, "charge_correction_in_that_eV": 0.29, "film's_bonds_changed": "none", "neighbours_Å": "O 1.97, O 1.98, O 2.03, O 2.10", "guest's_Bader_charge_e": 0.8, "cell's_moment_μB": 0, "highest_filled_level": {"over_the_film's_valence_edge_eV": -0.16, "share_on_the_guest": 0.49}, "lowest_empty_level": {"over_the_film's_valence_edge_eV": 3.23, "share_on_the_guest": 0.45}, "atoms_within_3.6_Å_of_the_guest_xyz": "O -0.51 0.49 -1.84; O 1.65 0.92 -0.60; O 0.97 -0.40 1.74; O -1.83 -0.56 0.86; Hf 0.26 2.53 -1.49; Hf 2.03 1.60 1.47; Hf -0.76 -1.12 2.71; O 0.66 3.04 0.49; O 1.11 -2.37 -1.86; Hf 0.50 -0.82 -3.11; Hf -2.99 1.24 0.38; O -1.94 2.53 -1.04; O -1.06 -2.80 1.58; O -3.13 0.09 -1.40; Hf -2.46 -2.46 0.01; O -1.94 2.35 1.73"}, "cell 4": {"charge_correction_in_that_eV": 0.26, "film's_bonds_changed": "none", "neighbours_Å": "O 1.96, O 2.02, O 2.04, O 2.15, Hf 2.62", "guest's_Bader_charge_e": 0.83, "cell's_moment_μB": 0, "highest_filled_level": {"over_the_film's_valence_edge_eV": 0.27, "share_on_the_guest": 0.54}, "lowest_empty_level": {"over_the_film's_valence_edge_eV": 3.26, "share_on_the_guest": 0.45}, "atoms_within_3.6_Å_of_the_guest_xyz": "O 0.83 -0.66 -1.65; O 0.41 -1.72 0.97; O -0.96 0.48 1.74; O -0.36 1.87 -1.00; Hf -0.41 2.38 1.03; O -2.53 -1.51 0.03; Hf 1.74 -2.28 -0.73; O -2.60 1.60 0.14; O -0.09 -3.16 -1.08; O 1.25 0.17 3.12; Hf -3.08 -0.01 1.39; Hf -1.39 -3.12 0.51"}}}, "+3": {"mean_from_its_crystal_eV": {"r²SCAN": 4.47, "r²SCAN+rVV10": 4.28, "PBEsol": 4.29}, "mean_from_the_free_atom_eV": {"r²SCAN": -1.19, "r²SCAN+rVV10": -1.83, "PBEsol": -2.12, "HSE06": -0.9, "DD-PBE0": -0.89}, "r²SCAN_lowest_sites": {"cell 1": {"from_its_crystal_eV": 5.43, "the_same_in_VASP_6.6.1_eV": 5.47, "charge_correction_in_that_eV": 0.65, "film's_bonds_changed": {"broken": {"Hf–O": 1}, "made": {"Hf–O": 1}}, "neighbours_Å": "O 1.92, O 2.05, O 2.08, O 2.11, Hf 2.62", "guest's_Bader_charge_e": 0.96, "cell's_moment_μB": 1.0, "guest's_Hirshfeld_moment_μB": 0.27, "lowest_empty_level": {"over_the_film's_valence_edge_eV": 0.58, "share_on_the_guest": 0.26}, "atoms_within_3.6_Å_of_the_guest_xyz": "O 1.07 -1.19 -1.05; O -1.15 -1.66 -0.29; O -1.21 1.02 1.36; O 1.46 1.46 0.41; Hf 1.14 -1.79 1.53; O -2.33 0.77 -1.13; O 0.47 -0.30 2.87; O -0.39 2.93 -0.55; Hf 0.18 2.56 1.69; O 2.86 -1.03 0.54; Hf -1.18 1.95 -2.23; O -2.48 -1.20 1.97; O 0.83 1.94 -2.71; Hf -3.41 0.40 0.65; Hf -0.24 -3.32 -1.29; Hf -2.61 -1.23 -2.11"}, "cell 2": {"from_its_crystal_eV": 3.68, "charge_correction_in_that_eV": 0.72, "film's_bonds_changed": {"broken": {"Hf–O": 12}, "made": {"Hf–O": 17}}, "neighbours_Å": "O 2.03, O 2.03, O 2.04, O 2.07, O 2.22, Hf 2.90", "guest's_Bader_charge_e": 1.1, "cell's_moment_μB": 1.0, "guest's_Hirshfeld_moment_μB": 0.49, "highest_filled_level": {"over_the_film's_valence_edge_eV": -0.25, "share_on_the_guest": 0.37}, "lowest_empty_level": {"over_the_film's_valence_edge_eV": 1.03, "share_on_the_guest": 0.46}, "atoms_within_3.6_Å_of_the_guest_xyz": "O 0.16 0.42 -1.97; O 0.37 -0.17 1.98; O 0.26 -2.03 0.00; O -0.34 2.04 -0.07; O 2.18 0.07 -0.37; O -2.44 0.47 1.07; Hf 1.78 2.12 -0.83; Hf -2.78 -0.29 -0.80; Hf 0.24 -2.26 2.23; O 2.02 1.92 1.75; O -1.87 -1.58 -2.25; Hf 2.94 0.05 1.74; Hf -2.04 2.52 1.20; O 2.31 -2.06 1.61; Hf 2.18 -0.46 -2.72; O -2.47 0.96 -2.36; O 0.56 -1.96 -2.96"}, "cell 3": {"from_its_crystal_eV": 4.9, "charge_correction_in_that_eV": 0.62, "film's_bonds_changed": "none", "guest's_Bader_charge_e": 1.13, "cell's_moment_μB": 1.0, "guest's_Hirshfeld_moment_μB": 0.54, "highest_filled_level": {"over_the_film's_valence_edge_eV": -0.36, "share_on_the_guest": 0.32}, "lowest_empty_level": {"over_the_film's_valence_edge_eV": 0.65, "share_on_the_guest": 0.5}}, "cell 4": {"from_its_crystal_eV": 3.89, "charge_correction_in_that_eV": 0.41, "film's_bonds_changed": {"broken": {"Hf–O": 34}, "made": {"Hf–O": 32}}, "neighbours_Å": "O 2.01, O 2.01, O 2.02, O 2.03, O 2.19, O 2.44", "guest's_Bader_charge_e": 1.23, "cell's_moment_μB": 1.0, "guest's_Hirshfeld_moment_μB": 0.57, "highest_filled_level": {"over_the_film's_valence_edge_eV": 0.99, "share_on_the_guest": 0.45}, "lowest_empty_level": {"over_the_film's_valence_edge_eV": 2.35, "share_on_the_guest": 0.51}, "atoms_within_3.6_Å_of_the_guest_xyz": "O -1.58 0.56 1.10; O -0.19 1.65 -1.13; O 1.53 -0.74 -1.09; O -0.15 -1.82 0.89; O 0.98 0.73 1.81; O -1.35 -0.45 -1.99; Hf -2.27 -1.35 0.87; Hf 1.69 -2.48 0.09; Hf 0.39 -1.32 -2.73; Hf -1.70 2.53 0.74; O 2.36 2.31 0.06; O 2.44 -1.69 1.87; Hf 1.32 2.69 1.84; Hf -1.52 1.61 -2.74"}}}, "+4": {"mean_from_its_crystal_eV": {"r²SCAN": 5.36, "r²SCAN+rVV10": 5.16, "PBEsol": 4.96}, "mean_from_the_free_atom_eV": {"r²SCAN": -0.31, "r²SCAN+rVV10": -0.95, "PBEsol": -1.45, "HSE06": -0.26, "DD-PBE0": -0.24}, "r²SCAN_lowest_sites": {"cell 1": {"from_its_crystal_eV": 6.26, "the_same_in_VASP_6.6.1_eV": 6.32, "charge_correction_in_that_eV": 1.09, "film's_bonds_changed": {"broken": {"Hf–O": 6}, "made": {"Hf–O": 5}}, "neighbours_Å": "O 1.94, O 1.94, O 1.98, O 2.00, O 2.00, O 2.06", "guest's_Bader_charge_e": 1.48, "cell's_moment_μB": 0, "lowest_empty_level": {"over_the_film's_valence_edge_eV": 2.31, "share_on_the_guest": 0.42}, "atoms_within_3.6_Å_of_the_guest_xyz": "O -0.14 -1.76 -0.81; O -0.38 0.66 -1.79; O -1.85 0.69 0.18; O 1.88 -0.59 0.32; O 0.50 1.90 0.34; O -0.15 -1.01 1.79; Hf -2.24 -0.89 1.60; Hf 1.77 -0.19 2.42; Hf -1.02 2.21 1.75; Hf 0.96 2.26 -1.77; Hf 1.38 -2.78 0.23; Hf 0.70 -1.02 -2.88; O 0.39 1.34 2.97; O 1.97 0.68 -2.57; O 2.40 -1.77 -1.76; O -2.82 -2.05 -0.03; Hf -2.54 1.97 -1.39; Hf 3.39 0.07 -1.17"}, "cell 2": {"from_its_crystal_eV": 4.82, "charge_correction_in_that_eV": 1.25, "film's_bonds_changed": {"broken": {"Hf–O": 14}, "made": {"Hf–O": 17}}, "neighbours_Å": "O 2.01, O 2.03, O 2.04, O 2.05, O 2.05, O 2.06", "guest's_Bader_charge_e": 1.49, "cell's_moment_μB": 0, "lowest_empty_level": {"over_the_film's_valence_edge_eV": 1.97, "share_on_the_guest": 0.45}, "atoms_within_3.6_Å_of_the_guest_xyz": "O 1.95 -0.08 -0.47; O -1.87 0.32 0.72; O -0.22 2.03 -0.10; O 0.44 -0.21 1.99; O -0.01 0.38 -2.02; O 0.11 -2.06 -0.01; Hf 1.85 2.06 -0.88; Hf -2.83 -0.47 -0.84; O 2.13 1.86 1.44; Hf 0.16 -2.38 2.18; Hf 2.76 -0.01 1.71; Hf -1.97 2.42 1.20; O 2.21 -2.19 1.57; O -1.98 -1.73 -2.31; Hf -1.33 2.51 -2.14; Hf 2.08 -0.60 -2.84; O -2.56 0.82 -2.39"}, "cell 3": {"from_its_crystal_eV": 6.13, "charge_correction_in_that_eV": 1.19, "film's_bonds_changed": {"broken": {"Hf–O": 6}, "made": {"Hf–O": 4}}, "neighbours_Å": "O 1.99, O 2.00, O 2.04, O 2.05, O 2.10, O 2.11", "guest's_Bader_charge_e": 1.61, "cell's_moment_μB": 0, "lowest_empty_level": {"over_the_film's_valence_edge_eV": 2.13, "share_on_the_guest": 0.46}, "atoms_within_3.6_Å_of_the_guest_xyz": "O 0.92 -0.52 -1.68; O -1.77 0.54 -0.75; O -0.87 -1.83 -0.23; O -1.10 0.54 1.64; O 1.91 -0.55 0.68; O 0.90 1.86 0.41; Hf -0.06 -2.37 -2.06; Hf -0.29 -0.62 3.09; O 0.98 1.03 2.93; O -1.49 2.90 0.33; Hf -2.93 1.50 0.73; Hf 2.90 -1.21 -1.30; Hf -0.33 2.71 2.05; Hf 2.71 1.38 1.56; O 0.70 -2.26 2.60"}, "cell 4": {"from_its_crystal_eV": 4.22, "charge_correction_in_that_eV": 0.85, "film's_bonds_changed": {"broken": {"Hf–O": 35}, "made": {"Hf–O": 33}}, "neighbours_Å": "O 1.99, O 1.99, O 1.99, O 2.01, O 2.01, O 2.07", "guest's_Bader_charge_e": 1.58, "cell's_moment_μB": 0, "highest_filled_level": {"over_the_film's_valence_edge_eV": -0.46, "share_on_the_guest": 0.33}, "lowest_empty_level": {"over_the_film's_valence_edge_eV": 2.57, "share_on_the_guest": 0.44}}}}}, "doubts": ["Some of these results are doubtful; see the notes after them."], "notes_on_the_results": {"doubts": ["At charge −1 in cell 2, the film ends 0.39 eV lower in r²SCAN once the guest is taken out again, and that gain isn't counted.", "At charge −1 in cell 3, the film ends 0.08 eV lower in r²SCAN once the guest is taken out again, and that gain isn't counted.", "At charge 0 in cell 2, the film ends 0.39 eV lower in r²SCAN once the guest is taken out again, and that gain isn't counted.", "At charge +1 in cell 2, the film ends 0.39 eV lower in r²SCAN once the guest is taken out again, and that gain isn't counted.", "At charge +2 in cell 2, the film ends 0.45 eV lower in r²SCAN once the guest is taken out again, and that gain isn't counted.", "At charge +4 in cell 2, the film ends 0.11 eV lower in r²SCAN once the guest is taken out again, and that gain isn't counted."]}, "run_times": ["relaxations with a learned potential, and not DFT, 48 runs (109 atoms): 6 to 23 s each on one shared H100.", "relaxations at each charge, in r²SCAN at the searches' cutoff, in our DFT code, 4 runs (109 atoms): 235 to 264 s each on one H100.", "relaxations at each charge, in r²SCAN at the searches' cutoff, in our DFT code, 21 runs (109 atoms): 643 to 4,541 s each on 4 vCPUs (AMD EPYC 9755).", "relaxations of the film with the guest taken out, in r²SCAN at the searches' cutoff, in our DFT code, 9 runs (108 atoms): 269 to 980 s each on 4 vCPUs (AMD EPYC 9755).", "single points in r²SCAN, with the search for lower states, in our DFT code, 9 runs (108 atoms): 96 to 580 s each on 8 vCPUs (AMD EPYC 9755).", "single points in r²SCAN, then r²SCAN+rVV10, then PBEsol, with the search for lower states, in our DFT code, 28 runs (108 to 109 atoms): 116 to 554 s each on 8 vCPUs (AMD EPYC, AMD EPYC 9755).", "single points in HSE06, then DD-PBE0, with the search for lower states, in our DFT code, 4 runs (108 atoms): 16 to 25 s each on one H200.", "single points in HSE06, then DD-PBE0, with the search for lower states, in our DFT code, 24 runs (109 atoms): 29 to 64 s each on one H100.", "the free atom in r²SCAN, in our DFT code (1 atoms): 597 s on 8 vCPUs (Intel Xeon).", "the free atom in r²SCAN+rVV10, in our DFT code (1 atoms): 1,055 s on 8 vCPUs (Intel Xeon).", "the free atom in PBEsol, in our DFT code (1 atoms): 42 s on 8 vCPUs (AMD EPYC).", "the free atom in HSE06, in our DFT code (1 atoms): 280 s on 8 vCPUs (Intel Xeon).", "the free atom in DD-PBE0, in our DFT code (1 atoms): 95 s on 8 vCPUs (AMD EPYC 9755).", "the guest's own crystal, relaxed in r²SCAN, in our DFT code (1 atoms): 18 s on 8 vCPUs (Intel Xeon).", "the guest's own crystal, relaxed in r²SCAN+rVV10, in our DFT code (1 atoms): 19 s on 8 vCPUs (Intel Xeon).", "the guest's own crystal, relaxed in PBEsol, in our DFT code (1 atoms): 13 s on 8 vCPUs (Intel Xeon)."]}